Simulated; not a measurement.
{"formula": "Sc3Ag3Au2", "space_group": "P-62m", "property": "orbital make-up of the electronic states", "method": {"name": "r²SCAN, with Löwdin's projections of the states", "program": "our DFT code", "known_error": "In our tests on 61 crystals, our DFT code and VASP agreed within 0.05 eV on a centre and 1 point on a share nine times in ten, but another choice of orbitals often changes a share by 10 to 60% of itself, and typically moves a centre by 0.1 eV, or by 0.3 for an early metal's d and 0.7 for a metal's p."}, "notes": ["Our DFT code projects the states on free atoms' orbitals, made orthogonal by Löwdin's method, and our own script averages over energy, so counts and shares are approximate.", "A shell's centre is the mean energy of the middle 80% of its filled states, over all its element's atoms, and its marks are the means around their 10% and 90% points. Its count includes its share of the bonds, so a formally empty shell has one too.", "Energies are from the Fermi level, and states are counted down to −12 eV, or −17 for Sc 3d. A shell may have gaps between its marks, so its centre is a mean and needn't be a level. Weight in a distant band can pull a mark far out, and the centre too.", "Densities of states are of both spins, and are converged to about 5%, except beside narrow peaks and in dips. Those at the Fermi level are averaged over about 0.1 eV, so beside a steep edge they take in its tail.", "The rest of the states lies in shells that aren't named, such as most elements' outer s, or in no orbital, as between the atoms. Most metals' empty p shells aren't projected on, so their neighbours' counts and shares take in part of that weight.", "The d shell of Sc is wide enough to take in part of the neighbours' states, so its weight in the filled states and at the Fermi level can be too high.", "These states are calculated without spin–orbit coupling, which would split Au 5d."], "structure": {"cell": {"a": 7.324, "c": 3.375}, "sites": [["Sc", "3f", 0.4071, 0, 0], ["Ag", "3g", 0.7746, 0, 0.5], ["Au", "2d", "1/3", "2/3", 0.5]], "relaxed_in": "r²SCAN", "starting_structure": "a calculated one from the Alexandria database"}, "values": {"filled_shells": {"Sc 3d": {"electrons_per_atom": 1.9, "centre_eV": -2.21, "lower_mark_eV": -6.0, "upper_mark_eV": -0.2}, "Ag 4d": {"electrons_per_atom": 9.8, "centre_eV": -4.87, "lower_mark_eV": -6.0, "upper_mark_eV": -4.0}, "Au 5d": {"electrons_per_atom": 9.5, "centre_eV": -5.51, "lower_mark_eV": -6.2, "upper_mark_eV": -4.2}}, "states_at_the_fermi_level_per_eV_per_atom": 0.54, "mean_states_per_eV_per_atom_in_ranges_from_the_fermi_level": {"−1.5 to 0 eV": 0.45, "−0.3 to 0 eV": 0.67, "0 to 0.3 eV": 0.43, "0 to 1.5 eV": 0.83}, "shares_at_the_fermi_level_percent": {"Sc 3d": 62, "Ag 4d": 3, "Au 5d": 2, "the rest": 33}, "states_at_the_fermi_level_per_eV_per_atom_of_its_element": {"Sc 3d": 0.89, "Ag 4d": 0.048, "Au 5d": 0.046}}, "ground_state": {"method": "r²SCAN", "program": "our DFT code", "energy_above_hull_meV_per_atom": 55, "magnetic_order": "none"}, "notes_on_the_results": {"notes": ["Within 1.5 eV of the Fermi level the density of states, per eV and atom and averaged over about 0.1 eV, is highest (1.58) at +1.10 eV. It stays above half of that from +0.58 to +1.38 eV. Within 1.5 eV of the Fermi level it is lowest (0.29) at −0.90 eV."]}, "run_times": {"this_property": ["Our DFT code, r²SCAN single point with density of states (8 atoms, 396 k-points, 2,299-point k-mesh for the density of states): 68 s on 4 vCPUs (AMD EPYC)."]}}